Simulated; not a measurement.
{"fragment": "O2", "formula": "O2", "face": "CoSi(100)", "about": "Part of a network of reactions for the thermal atomic layer deposition of CoSi on itself. The slab was cut from the crystal at rev-vdW-DF2's lattice (a = 4.419 Å), and is 7.5 Å thick, with its lowest 50% of atoms held and Co and Si outermost. In rev-vdW-DF2 it had the lowest surface energy, by only 1 to 3%, of 29 endings of 6 low-index faces that aren't polar, each in its smallest cell, at chemical potentials midway between those of the film's equilibria with its two neighbouring solids. In rev-vdW-DF2's tests of this slab with Cl, CO and an adatom, a finer k-mesh than the energies' moved an energy of adsorption by up to 0.008 eV (0.5%), a wider cell (where the site was the same) by 0.005 eV (0.3%), and more held layers by 0.01 eV (0.7%), where the percentages are of those energies' mean size. The clean slab has no moment in rev-vdW-DF2, but r²SCAN+rVV10 has a magnetic state that is 20 meV an atom lower, which isn't used.", "method": "Plane-wave PAW DFT. rev-vdW-DF2 made the structures and vibrations, from starts that learned potentials proposed, and r²SCAN+rVV10, optB88-vdW and RPBE are single points on those structures. optB88-vdW is close kin to rev-vdW-DF2, so their agreement shows little, and RPBE has no dispersion, so it binds large fragments too weakly. A star marks what is adsorbed. Each fragment is alone in its cell on a clean face, where a film that grows is crowded and rough. Energies are electronic, with no zero-point energy unless they say so. The slab is Co48Si48, with its lowest 48 atoms held, in a cell of 1.17 nm² by 22.5 Å, with a dipole correction. Its k-mesh is 2×2 shifted for structures and 3×3 for energies, which are extrapolated from a Gaussian smearing of 0.2 eV. Each energy had a search for lower electronic states. rev-vdW-DF2's also tested for a magnet, and the other methods have spin only where it found one. Free molecules and solids were relaxed in rev-vdW-DF2 too, in cells and meshes of their own, and each method has one cutoff for them and the slab. Atoms count as bonded within 1.22 times the sum of their covalent radii plus 0.1 Å, and hollows of different stacking aren't told apart. Wavenumbers are with the slab held still, so by the reduced mass the stretch of a bond to one of its atoms is too low, by up to about half where that atom is much the lighter.", "search": "The learned potential PET-MAD relaxed 40 starts, which were made by bringing the free molecule down onto the face, and as that could put its centre on the slab, 24 more that were docked. It then tried 16 changes to the lowest. Another learned potential relaxed 48 more starts. DFT relaxed 4 of the proposed structures.", "known_errors": ["Against 9 binding energies of H, O and small molecules on Ru, Rh and Ir, derived from measurements, the mean absolute error was 0.33 eV (29% of the mean size) in rev-vdW-DF2, 0.49 (43%) in r²SCAN+rVV10, 0.33 (29%) in optB88-vdW and 0.29 (25%) in RPBE. In rev-vdW-DF2, all of them were too strong. RPBE's error is mostly that of NH₃ and two alkanes, which it binds too weakly or not at all. In rev-vdW-DF2, 7 differences between them of over 0.2 eV (0.61 on average) were 25% off, and 100% had the right sign. So rev-vdW-DF2 missed our pass mark (0.2 eV and 25%, with differences under 50% off and 85% right in sign). Trends between faces are barely tested. No measured case had a halogen, a precursor or a large ligand, or was on Mo or a compound.", "A random 75 early fragments were searched again, about three times as hard and from another seed. In rev-vdW-DF2 that found a state over 0.1 eV lower (3% of a mean formation energy) in 6 of them, by at most 0.8 eV. The larger ones among them had had about 50 to 65 starts on PET-MAD, where later ones have 112."], "first_starts_that_became_something_else_on_PET-MAD": {"2 O*": 18}, "adsorption_energy_eV": {"reaction": "O2(g) → O2*", "unpaired_electrons_in_the_gas": 2, "rev-vdW-DF2": -2.32, "r²SCAN+rVV10": -2.28, "optB88-vdW": -2.4, "RPBE": -1.68, "range": "0.72 eV, 33% of their mean size (0.12 eV without RPBE)", "signs": "agree"}, "formation_energy_eV": {"reaction": "2 H2O(g) → O2* + 2 H2(g)", "rev-vdW-DF2": 2.53, "r²SCAN+rVV10": 2.69, "optB88-vdW": 2.37, "RPBE": 3.04, "range": "0.67 eV, 25% of their mean size (0.32 eV without RPBE)", "signs": "agree"}, "desorption": {"about": "Whole, by detailed balance with an ideal gas, assuming that every collision sticks with no barrier, on 15 sites a nm². It may react sooner. The adsorbate's atoms vibrate harmonically on a rigid slab, with imaginary modes and those under 50 cm⁻¹ raised to that, which understates the entropy of what is loosely bound.", "°C": [200, 300, 400], "rev-vdW-DF2_zero_point_change_on_adsorbing_eV": 0.05, "free_energy_of_adsorption_at_10_Pa_eV": {"rev-vdW-DF2": [-1.11, -0.86, -0.61], "r²SCAN+rVV10": [-1.06, -0.82, -0.57], "optB88-vdW": [-1.18, -0.93, -0.68], "RPBE": [-0.47, -0.22, 0.03]}, "log10_rate_constant_per_s": {"rev-vdW-DF2": [-7.6, -3.4, -0.5], "r²SCAN+rVV10": [-7.2, -3.1, -0.2], "optB88-vdW": [-8.4, -4.1, -1.0], "RPBE": [-0.8, 2.2, 4.3], "range": [7.6, 6.3, 5.3], "range_without_RPBE": [1.2, 1.0, 0.8]}}, "in_rev-vdW-DF2": {"bonded": "O to 1 Si; O to 1 Co", "bonds_to_the_slab_Å": {"O1–Si(s)": [1.71], "O2–Co(s)": [1.79]}, "own_bonds_Å": {"O1–O2": 1.47}, "bader_charge_e": -1.23, "bader_charges_e": {"O1": -0.79, "O2": -0.44}, "work_function_eV": {"clean": 4.79, "with_it": 5.28}, "d_band_centre_of_the_bonded_atoms_when_clean_eV": -1.05, "largest_move_of_a_slab_atom_Å": 0.24, "wavenumbers_cm-1": "110 194 243 488 592 659", "poses_and_their_eV_above_it_on_the_structures_mesh": [["O to 1 Si; O to 1 Co", 0.0], ["O to 1 Co; O to 1 Si", 0.01]], "structure_Å": "O1 0.00 0.00 1.71; O2 -0.61 1.34 1.71; Si(s) 0.53 -0.12 0.09; Co(s) -0.66 2.18 0.13"}, "doubts": ["Some of these results are doubtful; see the notes after them."], "notes_on_the_results": {"doubts": ["In DFT 1 of its 4 starts didn't stay whole, and the lowest of those became 2 O*, so this minimum may be a high and short-lived one, whose energy is no guide to how strongly the face binds it."]}, "run_times": ["a search for a fragment's poses with the learned potential PET-MAD (98 atoms): 470 s on 16 vCPUs (AMD EPYC).", "relaxations with a learned potential, and not DFT (98 atoms): 6 s on one shared H100.", "rev-vdW-DF2 relaxation of a slab, 5 runs (96 to 98 atoms): 26 to 360 s each on 16 vCPUs (AMD EPYC).", "rev-vdW-DF2 single point on a slab, with a search for lower electronic states, 3 runs (96 to 98 atoms): 20 to 637 s each on 16 vCPUs (AMD EPYC).", "r²SCAN+rVV10 single point on a slab, with a search for lower electronic states, 2 runs (96 to 98 atoms): 140 to 212 s each on 16 vCPUs (AMD EPYC).", "optB88-vdW single point on a slab, with a search for lower electronic states, 2 runs (96 to 98 atoms): 38 to 64 s each on 16 vCPUs (AMD EPYC).", "RPBE single point on a slab, with a search for lower electronic states, 2 runs (96 to 98 atoms): 33 to 61 s each on 16 vCPUs (AMD EPYC).", "rev-vdW-DF2 force constants of an adsorbate by finite differences in the DFT code (98 atoms): 215 s on 16 vCPUs (AMD EPYC)."]}